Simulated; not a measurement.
{"formula": "LiBaB9O15", "space_group": "R-3c", "property": "relaxed structure and ground state", "method": {"name": "vdW-DF-cx", "program": "VASP 6.6.1", "in_general": "The crystal is relaxed with density functional theory in VASP, a plane-wave PAW code, using vdW-DF-cx, a nonlocal van der Waals functional, with spin. DFT starts from a learned potential's guess (PET-MAD or PET-OMat) where that lies near the starting structure, and from the starting structure too where the guess goes far. A few collinear magnetic orders are tried wherever a moment survives, and the relaxation keeps the starting symmetry unless such an order lowers it. All this is at 0 K, for perfectly ordered crystals, without zero-point energy, spin–orbit coupling or a Hubbard U. VASP gives the energies, forces and stresses, and our own optimiser moves the atoms and the cell, with the stress corrected for the finite cutoff."}, "structure": {"cell": {"a": 11.006, "c": 17.199}, "sites": [["Li", "6a", 0, 0, 0.25], ["Ba", "6b", 0, 0, 0], ["B", "18e", 0.4328, 0, 0.25], ["B", "36f", 0.064, 0.2693, 0.1884], ["O", "18e", 0.1733, 0, 0.25], ["O", "36f", 0.0137, 0.2667, 0.9729], ["O", "36f", 0.1072, 0.5498, 0.793]], "relaxed_in": "vdW-DF-cx", "starting_structure": "a measured one from the Crystallography Open Database", "before_relaxation": {"space_group": "R-3c", "cell": {"a": 10.964, "c": 17.033}, "sites": [["Li", "6a", 0, 0, 0.25], ["Ba", "6b", 0, 0, 0], ["B", "18e", 0.4306, 0, 0.25], ["B", "36f", 0.0646, 0.268, 0.1887], ["O", "18e", 0.1716, 0, 0.25], ["O", "36f", 0.016, 0.2688, 0.9725], ["O", "36f", 0.1067, 0.5514, 0.7933]]}}, "values": {"volume_Å3_per_atom": 11.57, "density_g_per_cm3": 2.66, "formation_energy_eV_per_atom": -2.587, "band_gap_eV": 5.79, "least_direct_gap_eV": 5.79, "magnetic_order": "none"}, "measured": ["The calculation began from the structure of COD 4336051 (Wu et al., Inorganic Chemistry, 2013, doi:10.1021/ic4015465)."], "notes_on_the_results": {"notes": ["Relaxed LiBaB₉O₁₅: space group R-3c, 52 atoms in the primitive cell, 11.57 Å³ per atom, 2.66 g/cm³", "Neighbours: Li has 3 O at 1.91 Å [LiO₃ trigonal plane]. Ba has 12 O (6 at 2.90 and 6 at 3.06 Å). B1 has 4 O (2 at 1.47 and 2 at 1.48 Å). B2 has 3 O (2 at 1.36 and 1 at 1.41 Å). O1 has 2 B at 1.41 Å (120° apart) and 1 Li at 1.91 Å. O2 and O3 have 2 B at 1.36 to 1.48 Å (118 to 122° apart) and 1 Ba at 2.90 to 3.06 Å.", "Formation energy: −2.587 eV per atom, from bcc Li (space group Im-3m), bcc Ba (space group Im-3m), α-rhombohedral B (space group R-3m) and O₂ molecules.", "Magnetism: no moments survive from a start with parallel spins.", "Band gap (vdW-DF-cx): 5.79 eV, direct, at Γ."]}, "run_times": {"this_calculation": ["The learned potential PET-MAD, first guess at the structure, which DFT may not use (52 atoms): 15 s on 4 vCPUs (AMD EPYC).", "VASP, vdW-DF-cx single point, 2 runs (52 atoms): 2.8 min (3×3×3 k-mesh, spin-polarised, light settings) and 4.4 min (50 k-points) on 32 vCPUs (AMD EPYC).", "The learned potential PET-OMat, finite-difference Hessian to precondition DFT's relaxation (52 atoms): 13 s on 4 vCPUs (AMD EPYC).", "VASP, vdW-DF-cx relaxation (52 atoms, 3×3×3 k-mesh, 3 steps): 5.8 min on 32 vCPUs (AMD EPYC).", "VASP, vdW-DF-cx single point with band energies (52 atoms, 3×3×3 k-mesh, bands at 30 k-points): 10 min on 32 vCPUs (Intel Xeon).", "Together these used 12 vCPU-hours."]}}